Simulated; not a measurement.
{"formula": "ZnWO4", "space_group": "P2/c", "property": "Seebeck coefficient against doping and temperature", "of": {"carriers": "holes"}, "method": {"name": "Boltzmann equation at a constant relaxation time, on HSE06's bands with spin–orbit coupling, as our own script fitted them to its levels and r²SCAN's", "program": "The DFT code and BoltzTraP2 26.3.1", "known_error": "In our only tests with gaps over 1 eV in r²SCAN, on three oxides and TiCoSb, whose gaps reach 2.2 eV, it fell short of all 14 measured coefficients, typically by a third."}, "notes": ["BoltzTraP2 interpolated the bands from 352 k-points that symmetry leaves distinct, and misses further points near the edges by about 1 meV.", "Each mass is that of one parabolic band with as many holes and the same conductivity or Seebeck coefficient.", "The values without an axis are for grains of all orientations side by side. In so low a symmetry the axes are the conductivity's principal ones, which are found anew at each doping and temperature.", "While one sign of carrier conducts, the coefficient depends on how the relaxation time changes with energy, and not on its length. The second set of values has scattering in proportion to the density of states, which in doped crystals missed measurements by more, nearly always falling short, and sometimes had the wrong sign.", "Doping only moves the Fermi level in the static crystal's bands, which is crude at 10²¹ per cm³. Phonon drag and polarons are left out, and whether the crystal can be so doped or so heated isn't calculated.", "The remaining notes are on the crystal's structure and ground state.", "In a wide-gap oxide of Ti, V, Nb, Ta, Mo or W, the gap in r²SCAN is typically 0 to 15% below the measured edge of absorption, by our tests."], "caution": "Some of these results are doubtful; see the notes after them.", "structure": {"cell": {"a": 4.675, "b": 5.725, "c": 4.912, "beta": 90.57}, "sites": [["Zn", "2e", 0, 0.1797, 0.25], ["W", "2f", 0.5, 0.683, 0.25], ["O", "4g", 0.2438, 0.124, 0.5969], ["O", "4g", 0.2832, 0.394, 0.0635]], "relaxed_in": "r²SCAN", "starting_structure": "a measured one from the Crystallography Open Database"}, "values": {"net_doping_per_cm3": [1e+18, 1e+19, 1e+20, 1e+21], "seebeck_coefficient_microvolt_per_K": {"300 K": [744, 546, 349, 162], "600 K": [812, 614, 416, 219], "900 K": [848, 650, 452, 254]}, "seebeck_coefficient_with_scattering_by_density_of_states_microvolt_per_K": {"300 K": [670, 472, 279, 114], "600 K": [769, 571, 374, 183], "900 K": [817, 618, 420, 225]}, "seebeck_coefficient_by_axis_microvolt_per_K": {"best conducting": {"300 K": [742, 544, 347, 159], "600 K": [808, 609, 411, 214], "900 K": [842, 643, 445, 247]}, "second": {"300 K": [746, 548, 351, 165], "600 K": [815, 617, 418, 221], "900 K": [851, 653, 455, 257]}, "third": {"300 K": [745, 546, 350, 165], "600 K": [819, 620, 422, 226], "900 K": [856, 658, 460, 262]}}, "conductivity_over_relaxation_time_1e18_per_ohm_m_s": {"300 K": [0.012, 0.12, 1.2, 11], "600 K": [0.0091, 0.091, 0.9, 8.5], "900 K": [0.0071, 0.071, 0.7, 6.7]}, "conductivity_over_relaxation_time_by_axis_1e18_per_ohm_m_s": {"best conducting": {"300 K": [0.017, 0.17, 1.7, 16], "600 K": [0.012, 0.12, 1.2, 11], "900 K": [0.0093, 0.093, 0.92, 8.7]}, "second": {"300 K": [0.012, 0.12, 1.2, 11], "600 K": [0.0088, 0.088, 0.87, 8.2], "900 K": [0.0069, 0.069, 0.69, 6.6]}, "third": {"300 K": [0.0082, 0.082, 0.81, 7.5], "600 K": [0.0062, 0.062, 0.62, 5.8], "900 K": [0.005, 0.05, 0.5, 4.8]}}, "fermi_level_below_the_valence_band_top_eV": {"300 K": [-0.16, -0.1, -0.04, 0.04], "600 K": [-0.38, -0.26, -0.14, -0.01], "900 K": [-0.62, -0.44, -0.26, -0.07]}, "conductivity_mass_in_electron_masses": {"300 K": [2.3, 2.3, 2.3, 2.5], "600 K": [3.1, 3.1, 3.1, 3.3], "900 K": [4.0, 4.0, 4.0, 4.2]}, "seebeck_mass_in_electron_masses": {"300 K": [6.9, 7.0, 7.0, 6.9], "600 K": [5.9, 5.9, 5.9, 5.7], "900 K": [5.2, 5.2, 5.2, 5.0]}, "highest_power_factor_over_relaxation_time_1e10_W_per_m_K2_s": {"300 K": 30, "600 K": 41, "900 K": 43}, "doping_at_that_power_factor_per_cm3": {"300 K": 9e+20, "600 K": 1e+21, "900 K": 1e+21}, "seebeck_coefficient_at_that_power_factor_microvolt_per_K": {"300 K": 168, "600 K": 219, "900 K": 254}, "gap_of_these_bands_eV": 4.4}, "ground_state": {"method": "r²SCAN", "program": "dft", "energy_above_hull_meV_per_atom": 0, "magnetic_order": "none"}, "notes_on_the_results": {"notes": ["The bands are r²SCAN's, corrected by a fit to HSE06's own levels at 45 k-points. Near the edges the fit misses a point that is left out of it by about 5 meV, on average.", "The bands have a gap of 4.40 eV, against a gap of 3.28 eV in r²SCAN with spin–orbit coupling.", "Within 0.3 eV of their top, the valence bands have maxima at a point near k = (0.01, 0.17, −0.26) (4 valleys), at a point near k = (0.3, 0, −0.26) (2 valleys, 0.02 eV lower), at a point near k = (0.24, 0.5, 0.4) (2 valleys, 0.03 eV lower), at the zone-boundary point k = (0, 0.5, 0) (one valley, 0.03 eV lower) and further off at other points. Here k is in the reciprocal axes of the conventional cell. Valleys with a barrier of under 15 meV between them count as one.", "The highest power factor is sought among the dopings of 10¹⁷ to 10²¹ per cm³ that give the coefficient the carriers' own sign, and leave the Fermi level within 0.5 eV of the gap. At 600 and 900 K it is still rising at one of those limits.", "The remaining notes are on the crystal's structure and ground state.", "Learned potentials relaxed some other structures of this formula and put them higher, and DFT didn't calculate them, so one may still be lower."]}, "run_times": {"this_property": ["r²SCAN+SOC single point with band energies, 6 runs (12 atoms, 72 k-points): from 14 s (bands at 14 k-points) to 1.7 min (bands at 99 k-points) on 16 vCPUs, summing to 3.9 min.", "Gaussian-process model of a hybrid's correction to the bands, 3 runs: 2 s each on 4 vCPUs (Intel Xeon), summing to 6 s.", "HSE06+SOC single point with band energies, 2 runs (12 atoms, 36 k-points, light settings): 2.8 min (bands at 13 k-points) and 3.9 min (bands at 18 k-points) on 16 vCPUs (AMD EPYC).", "BoltzTraP2, band interpolation and Boltzmann transport (12 atoms, 12 bands, 352 irreducible k-points): 6 s on 4 vCPUs (Intel Xeon).", "BoltzTraP2, band interpolation and search for valleys (12 atoms, 12 bands, 352 irreducible k-points): 2 s on 4 vCPUs (Intel Xeon).", "Together these used 2.8 vCPU-hours."]}}